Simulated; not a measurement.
{"formula": "PbAlCl5", "space_group": "C2/c", "property": "band gap", "method": {"name": "HSE06, without phonons or spin–orbit coupling, but for the values that name the coupling", "program": "dft", "known_error": "In our tests on ten halides of Tl or Pb, HSE06 without spin–orbit coupling missed the measured gap by 0.3 eV on average, either way."}, "notes": ["HSE06's band edges were sought on its k-mesh, at points where the ground state's bands lie at or near their edges, and where its own levels pointed to a narrower gap. So a place that symmetry doesn't fix is usually taken from those bands, and is only rough.", "The change that spin–orbit coupling makes to the gap is from HSE06 made self-consistent with it.", "In our tests on five halides of Tl or Pb, HSE06's gap with the coupling was 0.4 to 1.0 eV narrower than the measured one.", "Coordinates of k are in the reciprocal axes of the conventional cell."], "values": {"band_gap_eV": 4.05, "gap_type": "indirect, but nearly direct", "valence_top_at": "near k = (0, 0.45, 0)", "conduction_bottom_at": "Γ", "least_direct_gap_eV": 4.07, "least_direct_gap_at": "near k = (0, 0.25, 0)", "band_gap_with_spin_orbit_eV": 3.25, "gap_type_with_spin_orbit": "direct, or nearly so", "least_direct_gap_with_spin_orbit_eV": 3.25}, "structure": {"cell": {"a": 10.351, "b": 9.38, "c": 10.408, "beta": 118.64}, "sites": [["Pb", "4a", 0, 0, 0], ["Al", "4e", 0, 0.4284, 0.25], ["Cl", "4e", 0, 0.9035, 0.25], ["Cl", "8f", 0.0331, 0.304, 0.437], ["Cl", "8f", 0.1869, 0.4332, 0.8167]], "relaxed_in": "r²SCAN+rVV10", "starting_structure": "a calculated one from the Alexandria database"}, "ground_state": {"method": "r²SCAN+rVV10", "program": "dft", "energy_above_hull_meV_per_atom": 89, "band_gap_eV": 3.57, "band_gap_with_spin_orbit_eV": 2.75, "magnetic_order": "none"}, "run_times": {"this_property": ["HSE06 single point with band energies, 2 runs (14 atoms): 10 s (12 k-points, bands at 6 k-points) and 10 s (9 k-points, bands at 3 k-points) on 16 vCPUs (AMD EPYC).", "HSE06+SOC single point with band energies (14 atoms, 9 k-points, bands at 3 k-points): 64 s on 16 vCPUs (AMD EPYC).", "Together these used 22 vCPU-minutes."]}}